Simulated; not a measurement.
{"formula": "Ba3Al2(HPO3)6", "space_group": "R-3", "property": "effective masses", "method": {"name": "r²SCAN without spin–orbit coupling or phonons, as the bare bands' conductivity masses, averaged over each edge's carriers at 300 K", "program": "The DFT code and BoltzTraP2 26.3.1", "known_error": "We have no test on bands as narrow as its holes', whose masses depend strongly on the functional, and whose real carriers often hop as small polarons, while in our tests the electrons' masses of 12 semiconductors were 8% off HSE06's."}, "notes": ["A carrier's mass is the harmonic mean over directions.", "The distance to the next band is the least at one k-point, among the states within 0.1 eV of the edge.", "A density-of-states mass gives the effective density of states at 300 K, and can lie under the conductivity mass where a band isn't parabolic.", "Coordinates of k are in the reciprocal axes of the conventional cell.", "The remaining notes are on the crystal's structure and ground state.", "The gap in r²SCAN is typically 20 to 30% too narrow, by our tests."], "values": {"electron_mass_mₑ": 1.5, "electron_masses_by_direction_mₑ": {"in the ab plane": 1.5, "along c": 1.5}, "electron_density_of_states_mass_mₑ": 1.3, "effective_density_of_conduction_states_at_300_K_per_cm3": 3.6e+19, "conduction_bottom_at": "Γ", "distance_to_the_next_conduction_band_eV": 0.74, "hole_mass_mₑ": 5.6, "hole_masses_by_direction_mₑ": {"in the ab plane": 5.5, "along c": 5.7}, "hole_density_of_states_mass_mₑ": 4.4, "effective_density_of_valence_states_at_300_K_per_cm3": 2.3e+20, "valence_top_at": "zone-boundary point k = (0, 1, 0.5)", "distance_to_the_next_valence_band_eV": 0.03}, "structure": {"cell": {"a": 15.614, "c": 12.468}, "sites": [["Ba", "18f", 0.0088, 0.2604, 0.9173], ["Al", "3a", 0, 0, 0], ["Al", "9e", 0.5, 0, 0], ["H", "18f", 0.0259, 0.8832, 0.5606], ["H", "18f", 0.0347, 0.9296, 0.7521], ["P", "18f", 0.0203, 0.1511, 0.1799], ["P", "18f", 0.05, 0.808, 0.5519], ["O", "18f", 0.0276, 0.5263, 0.2854], ["O", "18f", 0.0406, 0.2877, 0.4053], ["O", "18f", 0.0468, 0.8112, 0.8584], ["O", "18f", 0.058, 0.1152, 0.0853], ["O", "18f", 0.0614, 0.7942, 0.4322], ["O", "18f", 0.1109, 0.5568, 0.91]], "relaxed_in": "r²SCAN", "starting_structure": "a measured one from the Crystallography Open Database"}, "ground_state": {"method": "r²SCAN", "program": "dft", "energy_above_hull_meV_per_atom": 0, "magnetic_order": "none"}, "run_times": {"this_property": ["r²SCAN single point with band energies, 5 runs (70 atoms, 3×3×3 k-mesh): from 18 s (bands at 16 k-points) to 2.9 min (bands at 320 k-points) on 16 vCPUs (AMD EPYC), summing to 7.2 min.", "BoltzTraP2, band interpolation and Boltzmann transport (70 atoms, 15 bands, 118 irreducible k-points): 5 s on 4 vCPUs (AMD EPYC).", "Together these used 1.9 vCPU-hours."]}}